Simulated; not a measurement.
{"formula": "YCuO2", "space_group": "R-3m", "property": "elastic stiffness", "method": {"name": "r²SCAN, from the stresses under strains of about 1% with the atoms relaxed, at 0 K", "program": "dft", "known_error": "In our tests of r²SCAN on semiconductors and insulators without moments, the bulk modulus was typically 6% from the measured one (167 crystals), and the shear modulus 4%, mostly too high (57)."}, "notes": ["The constants are the independent ones, in Voigt's notation, with x along a and y in the plane of a and b.", "The first three moduli are a polycrystal's, as Hill's means of Reuss's and Voigt's bounds, and they give the sound speeds and the Debye temperature. The hydrostatic bulk modulus is a single crystal's, in the limit of zero pressure. The minimum conductivity is Cahill's estimate of what vibrations alone would carry in the same solid fully disordered, at high temperature, and isn't the crystal's.", "An elastically stable crystal can still have unstable vibrations.", "The remaining notes are on the crystal's structure and ground state.", "r²SCAN binds monovalent Cu in oxides too weakly against divalent Cu and the metal, by about 0.1 eV for each Cu atom in our test against measurement. So it makes Cu₂O unstable against CuO and Cu, though the real one is stable.", "r²SCAN puts Cu's and Ag's filled d levels too high, so such a compound's gap is typically 0.8 to 1.5 eV too narrow, and can close."], "caution": "Some of these results are doubtful; see the notes after them.", "values": {"bulk_modulus_GPa": 128, "shear_modulus_GPa": 36.5, "young_modulus_GPa": 99.9, "poisson_ratio": 0.37, "elastically_stable": true, "elastic_constants_GPa": {"C11": 192, "C12": 68.3, "C13": 93.2, "C33": 288, "C44": 14.5, "C14": -2.1}, "density_g_per_cm3": 5.0, "hydrostatic_bulk_modulus_GPa": 124, "bulk_modulus_bounds_GPa": [124, 131], "shear_modulus_bounds_GPa": [27.1, 45.9], "universal_anisotropy_index": 3.5, "bulk_over_shear_modulus": 3.5, "young_moduli_along_x_y_z_GPa": [152, 152, 221], "linear_compressibilities_along_x_y_z_per_TPa": [3.39, 3.39, 1.28], "longitudinal_sound_speed_km_per_s": 5.94, "transverse_sound_speed_km_per_s": 2.7, "mean_sound_speed_km_per_s": 3.04, "debye_temperature_K": 365, "minimum_lattice_thermal_conductivity_W_per_m_K": 1.0}, "structure": {"cell": {"a": 3.533, "c": 17.001}, "sites": [["Y", "3a", 0, 0, 0], ["Cu", "3b", 0, 0, 0.5], ["O", "6c", 0, 0, 0.3936]], "relaxed_in": "r²SCAN", "starting_structure": "a calculated one from the Materials Project"}, "ground_state": {"method": "r²SCAN", "program": "dft", "energy_above_hull_meV_per_atom": 21, "magnetic_order": "none"}, "notes_on_the_results": {"notes": ["The crystal is so anisotropic that its polycrystal's shear modulus, and what follows from that, is only a rough guide."]}, "run_times": {"this_property": ["r²SCAN relaxation in a fixed cell for the elastic constants, 5 runs (4 atoms, 320 k-points): from 6 s (1 step) to 24 s (4 steps) on 4 vCPUs (Intel Xeon), summing to 93 s."]}}